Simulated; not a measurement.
{"formula": "Mg2Cu2Al", "space_group": "Immm", "property": "Bader charges", "method": {"name": "r²SCAN, with Bader's analysis of the density", "program": "our DFT code", "known_error": "In our tests on over 100 crystals, our DFT code's and VASP's mean charges of an element differed by 0.01 e in the median, and by about 0.3 e at most, in perchlorates, where our DFT code's match a calculation with all the electrons."}, "notes": ["A Bader charge is not an oxidation state: in a salt it's usually smaller, and in an alloy it also counts how the atoms share the space.", "Our own script averages the atoms' charges, and gives any maximum of the density on a bond between two like atoms of a non-metal or metalloid to those atoms.", "Electrons between the atoms, as in an electride, count as an atom's unless the density has a maximum there."], "structure": {"cell": {"a": 4.095, "b": 5.091, "c": 7.767}, "sites": [["Mg", "4i", 0, 0, 0.3065], ["Cu", "4g", 0, 0.26, 0], ["Al", "2b", 0, 0.5, 0.5]], "relaxed_in": "r²SCAN", "starting_structure": "a calculated one from the Alexandria database"}, "values": {"mean_charges_e": {"Mg": 1.55, "Cu": -1.91, "Al": 0.71}, "mean_basin_volumes_Å3": {"Mg": 6.5, "Cu": 26.3, "Al": 15.5}}, "ground_state": {"method": "r²SCAN", "program": "our DFT code", "energy_above_hull_meV_per_atom": 64, "magnetic_order": "none"}, "run_times": {"this_property": ["Our DFT code, r²SCAN single point with Bader charges (5 atoms, 1,152 k-points): 20 s on 4 vCPUs (AMD EPYC)."]}}